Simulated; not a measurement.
{"formula": "FeF3", "space_group": "Pm-3m", "property": "relaxed structure and formation energy", "method": {"name": "r²SCAN+U (U = 2.5 eV on Fe)", "program": "dft", "known_error": "On oxides and halides with a U in our tests, it missed measured formation enthalpies by 0.03 eV per atom and volumes by 1% on average. Its competing phases and elements may have used any of our builds. Put on one zero, their energies agreed within 0.13 meV per atom in nine of ten, but about one magnetic run in fifty ended in another state."}, "notes": ["A learned potential took the relaxation's first steps, and DFT finished it. No distortion of lower symmetry was looked for, except any that an order of spins or orbitals brings, so the crystal may be unstable against one.", "The hull is built from a list of measured and predicted phases of these elements, in the same method. Most of those were relaxed by a learned potential and then loosely by DFT, which in a few left the potential's cell as it was.", "The energies of the metals with a U, and of O₂, F₂ and Cl₂, each have a shift that is fitted to measured formation enthalpies.", "In our tests on fluorides of Cr and Co, the method favoured the metal's higher valence by about 0.2 eV per metal atom, which bears on the energy above the hull.", "The formation energy is relative to Fe's fitted energy and F₂'s fitted energy.", "Its gap is called direct or indirect in the zone of the magnetic cell, which is twice as large as the crystal's primitive cell and folds its bands.", "In our tests on five chlorides and bromides, the gap in r²SCAN with a U was up to 1.5 eV too narrow. We have tested no fluoride, whose gap may be several eV too narrow.", "r²SCAN+U can choose the wrong magnetic order, or give one to a crystal that really has none."], "values": {"formation_energy_eV_per_atom": -2.629, "energy_above_hull_meV_per_atom": 9, "band_gap_eV": 4.29, "gap_is_direct": true, "least_direct_gap_eV": 4.29, "density_g_per_cm3": 3.27, "volume_Å3_per_atom": 14.32, "magnetic_order": "antiferromagnetic", "kind_of_order_is_decided_in_this_method": true, "net_moment_μB_per_formula_unit": 0.0, "dimensions_of_bonding": 3, "is_polar": false, "nearest_neighbours_Å": {"Fe–F": 1.93}, "neighbours": {"Fe": "6 F at 1.93 Å [FeF₆ octahedron]", "F": "2 Fe at 1.93 Å (180° apart)"}, "shortest_distances_of_other_pairs_Å": {"Fe–Fe": 3.85}, "lowest_mixture_of_other_formulas": [{"formula": "Fe2F7", "space_group": "P2_1", "share_of_atoms": 0.75, "formation_energy_eV_per_atom": -2.305, "structure_is_by_analogy": true}, {"formula": "FeF2", "space_group": "P4_2/mnm", "share_of_atoms": 0.25, "formation_energy_eV_per_atom": -2.537, "structure_is_from": "the Materials Project"}], "energy_above_that_mixture_meV_per_atom": -266}, "measured": ["Measured on FeF3 (hexagonal): density 3.52 g/cm³.", "Measured on FeF3 (D0_12, R-3c): density 3.52 g/cm³.", "Measured on FeF3 (trigonal, R-3c): formation enthalpy -1042 kJ/mol.", "Measured on FeF3 (R-3c): formation enthalpy -1042 kJ/mol, or -2.7 eV/atom (298 K).", "Measured on FeF3 (D0_12, R-3c): formation enthalpy -1041.8 kJ/mol, or -2.6994 eV/atom (298 K).", "Measured on FeF3 (R-3c): volume 12.98 Å³/atom (diffraction)."], "structure": {"cell": {"a": 3.855}, "sites": [["Fe", "1a", 0, 0, 0], ["F", "3d", 0.5, 0, 0]], "relaxed_in": "r²SCAN+U (U = 2.5 eV on Fe)", "before_relaxation": {"source": "a calculated one from the Materials Cloud three-dimensional crystals database, as copied in the data set Massive Atomic Diversity", "space_group": "Pm-3m", "cell": {"a": 3.861}, "sites": [["Fe", "1a", 0, 0, 0], ["F", "3d", 0.5, 0, 0]]}}, "notes_on_the_results": {"notes": ["Through its 6 F, Fe shares corners with 6 Fe (Fe–F–Fe 180°).", "The crystal lies 9 meV per atom above another structure of this formula, a measured one (COD 1000476) in space group R-3c. That structure has a formation energy of −2.638 eV per atom and 12.6 Å³ per atom, and is listed with 8 atoms in its primitive cell. On its own mesh of k-points, that structure's gap is 4.1 eV in r²SCAN+U (a full calculation may find another magnetic order, and a gap that differs by about 1 eV).", "Occupations of the d shells' natural orbitals, out of 1 for each spin, with U = 2.5 eV on Fe: Fe, majority 0.99 × 5 and minority 0.20 × 2, 0.08 × 3."]}, "run_times": {"relaxation_and_ground_state": ["r²SCAN+U single point, 8 runs (spin-polarised): from 4 s (4 atoms, 256 k-points) to 10 s (8 atoms, 7×7×7 k-mesh) on 4 vCPUs (Intel Xeon), summing to 53 s.", "r²SCAN+U relaxation, 2 runs (spin-polarised): 5 s (4 atoms, 256 k-points, 4 steps) and 7 s (8 atoms, 5×5×5 k-mesh, 5 steps) on 4 vCPUs (Intel Xeon).", "r²SCAN+U single point (4 atoms, 256 k-points, light settings): 2 s on 4 vCPUs (Intel Xeon).", "r²SCAN+U single point with band energies, 2 runs (8 atoms, 7×7×7 k-mesh, spin-polarised): 8 s (bands at 22 k-points) and 14 s (bands at 33 k-points) on 4 vCPUs (Intel Xeon).", "Together these used 5.9 vCPU-minutes."]}}